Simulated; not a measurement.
{"formula": "CuMgGe2O6", "space_group": "C2/c", "property": "effective masses", "method": {"name": "r²SCAN without spin–orbit coupling or phonons, as the bare bands' conductivity masses, averaged over each edge's carriers at 300 K", "program": "The DFT code and BoltzTraP2 26.3.1"}, "notes": ["A carrier's mass is the harmonic mean over directions.", "The distance to the next band is the least at one k-point, among the states within 0.1 eV of the edge.", "The moments are held in their order, which a real crystal may have lost at 300 K. Another order, even of nearly the same energy, can halve or double a heavy mass.", "Values are capped at 50 mₑ. A heavier mass is only rough, and the interpolation's noise can make it far too light.", "The remaining notes are on the crystal's structure and ground state.", "r²SCAN can choose the wrong magnetic order, or give one to a crystal that really has none."], "caution": "Some of these results are doubtful; see the notes after them.", "structure": {"cell": {"a": 9.66, "b": 9.175, "c": 5.096, "beta": 102.84}, "sites": [["Cu", "4e", 0, 0.0958, 0.25], ["Mg", "4e", 0, 0.7315, 0.25], ["Ge", "8f", 0.2003, 0.4062, 0.3036], ["O", "8f", 0.1132, 0.096, 0.6174], ["O", "8f", 0.1193, 0.2619, 0.1216], ["O", "8f", 0.1415, 0.4314, 0.6109]], "relaxed_in": "r²SCAN", "starting_structure": "a calculated one from the Alexandria database"}, "values": {"electron_mass_mₑ": 24, "electron_masses_by_direction_mₑ": {"at 5° from the normal to the ab plane": 14, "along b": 32, "at 5° from a": "over 50"}, "electron_density_of_states_mass_mₑ": 9.9, "effective_density_of_conduction_states_at_300_K_per_cm3": 7.8e+20, "distance_to_the_next_conduction_band_of_its_spin_eV": 0.0, "hole_mass_mₑ": 7.1, "hole_masses_by_direction_mₑ": {"along b": 3.3, "at 10° from [10−1]": 12, "at 25° from [101]": 28}, "hole_density_of_states_mass_mₑ": 6.6, "effective_density_of_valence_states_at_300_K_per_cm3": 4.2e+20, "distance_to_the_next_valence_band_of_its_spin_eV": 0.0}, "ground_state": {"method": "r²SCAN", "program": "dft", "energy_above_hull_meV_per_atom": 52, "magnetic_order": "antiferromagnetic"}, "notes_on_the_results": {"notes": ["Electrons: 14.0 mₑ at 5° from the normal to the ab plane, 31.6 along b and 50 at 5° from a, with a harmonic mean of 24.4. Their density-of-states mass, with all bands and valleys, is 9.91 mₑ. At the edge's own wavevector, the next band of its spin lies 0.24 eV higher. Among the states within 0.1 eV of the edge, that vertical distance falls to zero.", "The gap of these bands, 0.88 eV, is well under HSE06's, 3.58, but HSE06 can overstate the gaps of such compounds, so either may be the nearer.", "The magnetic cell is twice as large as the crystal's primitive cell. That folds the bands, so the next band can be the same one, brought from another wavevector.", "The remaining notes are on the crystal's structure and ground state.", "Learned potentials relaxed some other structures of this formula and put them higher, and DFT didn't calculate them, so one may still be lower.", "Without a U, the gap in r²SCAN of a compound with moments on an open d shell can be several times too narrow."], "on_the_method": {"known_error": "We have no test on magnets or on bands as narrow as its electrons' and holes', whose masses depend strongly on the functional, and whose real carriers often hop as small polarons."}}, "run_times": {"this_property": ["r²SCAN single point with band energies, 4 runs (40 atoms, 96 k-points, spin-polarised): from 53 s (bands at 48 k-points) to 3.4 min (bands at 320 k-points) on 16 vCPUs (AMD EPYC), summing to 9.2 min.", "BoltzTraP2, band interpolation and Boltzmann transport (40 atoms, 8 bands, 289 irreducible k-points): 4 s on 4 vCPUs (AMD EPYC).", "Together these used 2.5 vCPU-hours."]}}